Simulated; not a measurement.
{"material": "amorphous Hf₀.₅Sc₀.₅O₁.₅N₀.₁₇ on monolayer MoTe₂", "family": "amorphous insulators on monolayer channels", "design": {"channel": "MoTe2", "host": "Hf", "guest": "Sc", "share": 0.5, "nitrogen": 0.1}, "what": "one cell of amorphous Hf₀.₅Sc₀.₅O₁.₅N₀.₁₇", "formula": "Hf19Sc19N7O56", "method": "Quenched from the melt with the learned potential PET-MAD, which also gave the vibrations, and relaxed with its cell in r²SCAN (our DFT code). The gap with vibrations is from one snapshot, so its difference from the gap at rest is noisy. A gap is at Γ. It passes over one filled level for every 20 anions, and up to as many empty ones that are spread over fewer than ten atoms. The optical permittivity is from r²SCAN in VASP.", "check_against_measurements": {"summary": "This method failed its check, against 20 barriers for holes by photoemission on MoS₂ and WS₂ of one or more layers. A change of insulator was 1.31 eV off (root mean square), where 0.5 was allowed and predicting no change gives 1.28. The values were 1.0 eV off, and the worst, one each of TiO₂ and ZnO, 2.5 eV. Three changes of channel on silica were 0.95 eV off, against 0.57. Six conduction edges by internal photoemission were from 0.4 eV too low to 1.4 eV too high. These figures are from before hydrogen was tethered to the anions in the melt. The channel's gap, which the barrier for electrons subtracts, is unchecked, as are the density, the permittivity and the bonds.", "properties": {}}, "caveats": ["By our own rule, a cell is partly crystallised if its cations' strongest Bragg peak is over half a perfect crystal's. Glassy ones have 0.15 to 0.4 of it, and some lie between.", "The hybrid's gaps of these glasses can miss those of real films by about 2 eV either way. Silica's is 9.9 eV against a measured 8.9 (Afanas'ev and Stesmans, 2000)."], "quench_ps": 13.8, "partly_crystallised": false, "density_g_cm3": 6.813, "optical_permittivity_zz": 4.464, "gap_ev": {"r2scan": 3.681, "hse06": 4.628, "dielectric_dependent_pbe0": 5.158, "dielectric_dependent_pbe0_with_vibrations": 4.649}, "cations": {"Hf": {"anions_around": 6.263, "median_bond_angstrom": 2.136}, "Sc": {"anions_around": 5.842, "median_bond_angstrom": 2.125}}, "largest_force_left_ev_angstrom": 0.028, "structure_from_learned_potential": {"lattice_angstrom": [[10.846, 0.0, 0.0], [0.0, 10.846, 0.0], [0.0, 0.0, 10.846]], "sites_fractional": [["O", 0.2987, 0.9222, 0.8556], ["O", 0.5233, 0.4314, 0.068], ["O", 0.1811, 0.7173, 0.5498], ["O", 0.1443, 0.957, 0.594], ["Hf", 0.9845, 0.1008, 0.3186], ["Sc", 0.3543, 0.4608, 0.1519], ["N", 0.3231, 0.2912, 0.2705], ["Sc", 0.6262, 0.7772, 0.9311], ["O", 0.0121, 0.5203, 0.8396], ["O", 0.5239, 0.0438, 0.7846], ["Hf", 0.2725, 0.8555, 0.6832], ["O", 0.4221, 0.5449, 0.535], ["Sc", 0.2152, 0.9239, 0.1982], ["O", 0.6649, 0.8109, 0.5197], ["O", 0.9238, 0.8746, 0.6063], ["Hf", 0.8535, 0.555, 0.9637], ["Hf", 0.5542, 0.9106, 0.6303], ["Hf", 0.193, 0.217, 0.1193], ["O", 0.3152, 0.0818, 0.0871], ["Hf", 0.9417, 0.1159, 0.007], ["O", 0.3397, 0.2548, 0.5339], ["Sc", 0.2974, 0.7597, 0.968], ["Sc", 0.4881, 0.1876, 0.661], ["Hf", 0.4038, 0.5908, 0.7436], ["O", 0.7114, 0.5293, 0.3615], ["O", 0.0548, 0.2606, 0.9904], ["O", 0.8569, 0.1293, 0.6739], ["O", 0.5241, 0.4704, 0.777], ["O", 0.0776, 0.0541, 0.1416], ["N", 0.6794, 0.8741, 0.7672], ["Sc", 0.675, 0.4193, 0.6849], ["N", 0.4687, 0.533, 0.2978], ["O", 0.8359, 0.3947, 0.5899], ["Hf", 0.5793, 0.6556, 0.4455], ["N", 0.8505, 0.7174, 0.8641], ["O", 0.9421, 0.635, 0.6152], ["O", 0.2048, 0.5239, 0.2881], ["O", 0.5813, 0.3202, 0.5407], ["O", 0.0973, 0.189, 0.46], ["N", 0.7647, 0.1604, 0.955], ["Sc", 0.3953, 0.0791, 0.9069], ["Sc", 0.0031, 0.0249, 0.7048], ["Hf", 0.2235, 0.3058, 0.6748], ["Hf", 0.0374, 0.8321, 0.4576], ["O", 0.5684, 0.2749, 0.3097], ["O", 0.9599, 0.4425, 0.3483], ["O", 0.9035, 0.9339, 0.3488], ["Sc", 0.6905, 0.0503, 0.0989], ["O", 0.6987, 0.5978, 0.5971], ["Hf", 0.6448, 0.3174, 0.958], ["Sc", 0.2571, 0.0696, 0.4682], ["O", 0.7589, 0.4137, 0.104], ["O", 0.536, 0.1713, 0.0467], ["O", 0.0843, 0.2013, 0.7119], ["O", 0.3445, 0.2092, 0.7866], ["O", 0.0672, 0.268, 0.2436], ["O", 0.642, 0.7351, 0.271], ["O", 0.9199, 0.6949, 0.1265], ["Sc", 0.1382, 0.4399, 0.9477], ["Hf", 0.9497, 0.8305, 0.9774], ["O", 0.2518, 0.4642, 0.7759], ["O", 0.4575, 0.6927, 0.895], ["O", 0.6153, 0.0758, 0.565], ["Hf", 0.1009, 0.577, 0.6838], ["O", 0.1304, 0.9766, 0.3638], ["O", 0.859, 0.1648, 0.1819], ["Sc", 0.2966, 0.6522, 0.4031], ["O", 0.1586, 0.7581, 0.3035], ["Hf", 0.4513, 0.3778, 0.4154], ["Sc", 0.9094, 0.3554, 0.1943], ["O", 0.4347, 0.7713, 0.3961], ["Sc", 0.9517, 0.2583, 0.5786], ["O", 0.2256, 0.6973, 0.7857], ["O", 0.4343, 0.7613, 0.6548], ["O", 0.7579, 0.4388, 0.8611], ["Sc", 0.8216, 0.7985, 0.2517], ["O", 0.6897, 0.6381, 0.0407], ["N", 0.1142, 0.4286, 0.567], ["Hf", 0.8626, 0.5361, 0.4732], ["O", 0.3638, 0.0148, 0.3115], ["Sc", 0.5006, 0.8663, 0.2418], ["O", 0.9201, 0.7011, 0.3832], ["O", 0.2332, 0.5837, 0.0469], ["O", 0.6239, 0.2541, 0.7784], ["O", 0.856, 0.1923, 0.4229], ["O", 0.1233, 0.7983, 0.0551], ["Sc", 0.6765, 0.1688, 0.4219], ["Hf", 0.0984, 0.6386, 0.1696], ["Sc", 0.1378, 0.371, 0.3833], ["Hf", 0.4522, 0.155, 0.2167], ["O", 0.6068, 0.0408, 0.2722], ["Hf", 0.6296, 0.5364, 0.1835], ["O", 0.2783, 0.3448, 0.0229], ["O", 0.3776, 0.9939, 0.5944], ["O", 0.0047, 0.4843, 0.0834], ["O", 0.3569, 0.8185, 0.1358], ["O", 0.84, 0.9272, 0.0914], ["Hf", 0.7978, 0.7571, 0.6752], ["O", 0.5846, 0.9026, 0.0592], ["Sc", 0.7181, 0.0832, 0.7853], ["N", 0.9835, 0.984, 0.881]]}, "structure_after_r2scan": {"lattice_angstrom": [[10.97, -0.289, -0.019], [-0.289, 10.921, -0.077], [-0.019, -0.077, 10.668]], "sites_fractional": [["O", 0.3011, 0.9197, 0.8599], ["O", 0.5222, 0.4201, 0.0656], ["O", 0.1822, 0.7205, 0.5489], ["O", 0.1487, 0.9577, 0.6007], ["Hf", 0.9803, 0.0971, 0.3237], ["Sc", 0.3542, 0.4629, 0.1471], ["N", 0.3212, 0.2937, 0.2686], ["Sc", 0.6345, 0.7746, 0.9329], ["O", 0.0099, 0.5238, 0.8399], ["O", 0.5221, 0.0383, 0.7839], ["Hf", 0.2741, 0.8562, 0.6836], ["O", 0.4179, 0.5462, 0.5335], ["Sc", 0.2155, 0.928, 0.1989], ["O", 0.6662, 0.8103, 0.5206], ["O", 0.9249, 0.8783, 0.601], ["Hf", 0.8555, 0.5582, 0.9625], ["Hf", 0.5556, 0.9086, 0.6281], ["Hf", 0.1907, 0.2174, 0.1232], ["O", 0.3092, 0.087, 0.0859], ["Hf", 0.9386, 0.1098, 0.0057], ["O", 0.3383, 0.2515, 0.535], ["Sc", 0.3004, 0.7602, 0.9695], ["Sc", 0.4843, 0.1805, 0.6571], ["Hf", 0.4033, 0.5921, 0.7448], ["O", 0.7091, 0.5292, 0.3597], ["O", 0.0419, 0.2654, 0.0037], ["O", 0.8618, 0.1303, 0.6783], ["O", 0.5241, 0.4792, 0.7653], ["O", 0.0739, 0.0537, 0.144], ["N", 0.6836, 0.8773, 0.7661], ["Sc", 0.6733, 0.42, 0.685], ["N", 0.4694, 0.5331, 0.295], ["O", 0.8333, 0.3949, 0.5878], ["Hf", 0.581, 0.6536, 0.4424], ["N", 0.8492, 0.7184, 0.8605], ["O", 0.9481, 0.6414, 0.6083], ["O", 0.203, 0.5267, 0.2891], ["O", 0.5765, 0.3176, 0.5405], ["O", 0.0917, 0.1848, 0.4684], ["N", 0.7647, 0.1582, 0.9545], ["Sc", 0.3968, 0.0788, 0.9075], ["Sc", 0.0067, 0.0305, 0.7017], ["Hf", 0.2288, 0.3084, 0.6796], ["Hf", 0.0376, 0.8283, 0.4568], ["O", 0.5651, 0.2801, 0.3075], ["O", 0.9558, 0.4372, 0.3479], ["O", 0.9028, 0.9257, 0.3455], ["Sc", 0.6922, 0.049, 0.1027], ["O", 0.7035, 0.5982, 0.593], ["Hf", 0.6493, 0.31, 0.9617], ["Sc", 0.2535, 0.0705, 0.4731], ["O", 0.7589, 0.4085, 0.1083], ["O", 0.5372, 0.1611, 0.045], ["O", 0.0855, 0.2113, 0.7223], ["O", 0.3461, 0.2051, 0.7857], ["O", 0.065, 0.2652, 0.2488], ["O", 0.6431, 0.7333, 0.2703], ["O", 0.9246, 0.695, 0.1175], ["Sc", 0.1301, 0.4388, 0.9496], ["Hf", 0.9569, 0.8326, 0.9732], ["O", 0.2515, 0.4669, 0.7821], ["O", 0.4598, 0.6933, 0.9002], ["O", 0.6202, 0.0775, 0.5671], ["Hf", 0.0993, 0.5789, 0.6832], ["O", 0.1259, 0.9763, 0.3653], ["O", 0.8556, 0.1553, 0.1837], ["Sc", 0.2978, 0.6561, 0.4054], ["O", 0.1652, 0.7613, 0.3046], ["Hf", 0.4478, 0.3769, 0.4127], ["Sc", 0.9139, 0.3472, 0.1853], ["O", 0.4422, 0.7722, 0.3987], ["Sc", 0.9513, 0.2639, 0.5835], ["O", 0.2255, 0.6973, 0.7865], ["O", 0.4317, 0.7638, 0.6583], ["O", 0.7549, 0.4383, 0.8623], ["Sc", 0.8226, 0.7922, 0.2424], ["O", 0.6938, 0.6342, 0.0415], ["N", 0.1165, 0.4267, 0.5715], ["Hf", 0.86, 0.5353, 0.4691], ["O", 0.3582, 0.0212, 0.3155], ["Sc", 0.5056, 0.8657, 0.2436], ["O", 0.9246, 0.6955, 0.3709], ["O", 0.2319, 0.5858, 0.0483], ["O", 0.6201, 0.2542, 0.7793], ["O", 0.8537, 0.1886, 0.4258], ["O", 0.128, 0.7995, 0.0544], ["Sc", 0.6742, 0.1779, 0.4236], ["Hf", 0.0993, 0.6415, 0.1697], ["Sc", 0.1325, 0.3765, 0.385], ["Hf", 0.4496, 0.1553, 0.2153], ["O", 0.5998, 0.0472, 0.2739], ["Hf", 0.6305, 0.5289, 0.1812], ["O", 0.2679, 0.3471, 0.0202], ["O", 0.3814, 0.9938, 0.5906], ["O", 0.0024, 0.487, 0.0842], ["O", 0.3581, 0.8279, 0.1383], ["O", 0.8416, 0.9248, 0.0817], ["Hf", 0.7978, 0.761, 0.6717], ["O", 0.5924, 0.894, 0.066], ["Sc", 0.7151, 0.0859, 0.7789], ["N", 0.9954, 0.986, 0.879]]}, "run_times": ["r²SCAN and HSE06 on the channel in our DFT code, 2 runs (3 to 12 atoms): 17 to 235 s each on 16 vCPUs (AMD EPYC, Intel Xeon).", "melt, quench and vibrations of the glass with PET-MAD, 6 runs (101 atoms): 1,598 to 2,360 s each on 4 vCPUs (AMD EPYC).", "r²SCAN relaxation of the glass in our DFT code, 6 runs (101 atoms): 128 to 354 s each on 16 vCPUs (AMD EPYC, Intel Xeon).", "levels of the glass in our DFT code, once with HSE06 and twice with dielectric-dependent PBE0, 6 runs (101 atoms): 364 to 923 s each on 16 vCPUs (AMD EPYC, Intel Xeon).", "melt and quench of the film with PET-MAD, 16 runs (156 atoms): 2,751 to 3,419 s each on 4 vCPUs (AMD EPYC).", "relaxation of the sheet on the film with PET-MAD and D3, 16 runs (192 atoms): 539 to 906 s each on 4 vCPUs (AMD EPYC).", "r²SCAN+rVV10 relaxation of the stack in our DFT code, 16 runs (192 atoms): 168 to 335 s each on 16 vCPUs (AMD EPYC, Intel Xeon)."]}